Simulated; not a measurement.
{"formula": "Cs3KCd2Pb2", "space_group": "Pm", "property": "Bader charges", "method": {"name": "r²SCAN, with Bader's analysis of the density", "program": "our DFT code", "known_error": "In our tests on over 100 crystals, our DFT code's and VASP's mean charges of an element differed by 0.01 e in the median, and by about 0.3 e at most, in perchlorates, where our DFT code's match a calculation with all the electrons."}, "notes": ["A Bader charge is not an oxidation state: in a salt it's usually smaller, and in an alloy it also counts how the atoms share the space.", "Our own script averages the atoms' charges, and gives any maximum of the density on a bond between two like atoms of a non-metal or metalloid to those atoms.", "The values leave out spin–orbit coupling.", "The remaining notes are on the crystal's structure and ground state.", "Without spin–orbit coupling, the gap in r²SCAN of a compound of Pb, Bi or Po can be far wider than the real one, as it is in PbTe and Bi₂Te₃.", "With spin–orbit coupling a gap in r²SCAN is usually too narrow, so it needn't be nearer the real one than the gap without."], "structure": {"cell": {"a": 7.192, "b": 6.939, "c": 7.688, "beta": 107.03}, "sites": [["Cs", "1a", 0, 0, 0], ["Cs", "1a", 0.3559, 0, 0.6771], ["Cs", "1b", 0.0775, 0.5, 0.3552], ["K", "1b", 0.7339, 0.5, 0.6837], ["Cd", "2c", 0.5377, 0.2475, 0.1883], ["Pb", "1a", 0.7907, 0, 0.4464], ["Pb", "1b", 0.3148, 0.5, 0.9137]], "relaxed_in": "r²SCAN", "starting_structure": "a calculated one from the Open Quantum Materials Database"}, "values": {"mean_charges_e": {"Cs": 0.65, "K": 0.73, "Cd": -0.26, "Pb": -1.09}, "mean_basin_volumes_Å3": {"Cs": 45.4, "K": 29.0, "Cd": 41.1, "Pb": 59.7}}, "ground_state": {"method": "r²SCAN", "program": "our DFT code", "energy_above_hull_meV_per_atom": 8, "magnetic_order": "none"}, "run_times": {"this_property": ["Our DFT code, r²SCAN single point with Bader charges (8 atoms, 120 k-points): 97 s on 4 vCPUs (Intel Xeon)."]}}